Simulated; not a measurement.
{"formula": "Ag4Zn5Ga2", "space_group": "C2/m", "property": "relaxed structure and formation energy", "method": {"name": "r²SCAN", "program": "dft", "known_error": "On alloys and other crystals with few anions or none in our tests, it missed measured formation enthalpies by 0.05 eV per atom and volumes by 1.5% on average. Its competing phases and elements may have used any of our builds. Put on one zero, their energies agreed within 0.13 meV per atom in nine of ten, but about one magnetic run in fifty ended in another state."}, "notes": ["A learned potential took the relaxation's first steps, and DFT finished it. No distortion of lower symmetry was looked for, except any that an order of spins or orbitals brings, so the crystal may be unstable against one.", "The hull is built from a list of measured and predicted phases of these elements, in the same method. Most of those were relaxed by a learned potential and then loosely by DFT, which in a few left the potential's cell as it was.", "In our tests the cohesive energies of 22 transition metals missed by 0.4 eV per atom on average, and a compound carries its elements' errors in proportion.", "The states at the Fermi level are averaged over about 0.1 eV.", "A label such as Ag1 counts that element's sites, in the structure's order.", "The formation energy is relative to fcc Ag, hcp Zn and α-Ga.", "Our list of phases has no other structure of this formula, so none was compared."], "values": {"formation_energy_eV_per_atom": 0.027, "energy_above_hull_meV_per_atom": 69, "cohesive_energy_eV_per_atom": 2.2, "band_gap_eV": 0.0, "states_at_fermi_level_per_eV_per_atom": 0.24, "unenhanced_sommerfeld_coefficient_mJ_per_K2_per_mol_of_atoms": 0.57, "density_g_per_cm3": 8.33, "volume_Å3_per_atom": 16.26, "magnetic_order": "none", "dimensions_of_bonding": 3, "is_polar": false, "nearest_neighbours_Å": {"Zn–Ga": 2.53, "Ag–Zn": 2.62, "Ag–Ga": 2.67}, "neighbours": {"Ag1": "1 Ga at 2.67 Å, 5 Zn (3 at 2.76 and 2 at 2.77 Å) and 6 Ag (2 at 2.88, 2 at 2.91 and 2 at 2.92 Å) [anticuboctahedron]", "Ag2": "4 Zn (1 at 2.62, 1 at 2.67 and 2 at 2.73 Å) and 7 Ag (3 at 2.88, 2 at 2.91 and 2 at 2.92 Å)", "Zn1": "6 Ag (4 at 2.73 and 2 at 2.76 Å) and 6 Zn (4 at 2.82 and 2 at 2.92 Å) [cuboctahedron]", "Zn2": "3 Ga (1 at 2.53 and 2 at 2.92 Å), 3 Ag (1 at 2.67 and 2 at 2.76 Å) and 5 Zn (2 at 2.84, 2 at 2.92 and 1 at 2.99 Å)", "Zn3": "3 Ag (1 at 2.62 and 2 at 2.77 Å), 3 Ga (1 at 2.67 and 2 at 2.76 Å) and 5 Zn (2 at 2.82, 2 at 2.92 and 1 at 2.99 Å)", "Ga": "6 Zn at 2.53 to 2.92 Å, 1 Ag at 2.67 Å and 4 Ga (2 at 2.79 and 2 at 2.92 Å)"}, "lowest_mixture_of_other_formulas": [{"formula": "Ag6Zn7", "space_group": "R-3m", "share_of_atoms": 0.709, "formation_energy_eV_per_atom": -0.052, "structure_is_from": "Alexandria"}, {"formula": "Ga", "share_of_atoms": 0.182}, {"formula": "AgZn2", "space_group": "Fd-3m", "share_of_atoms": 0.109, "formation_energy_eV_per_atom": -0.048, "structure_is_by_analogy": true}], "energy_above_that_mixture_meV_per_atom": 69}, "structure": {"cell": {"a": 18.415, "b": 2.925, "c": 6.653, "beta": 93.24}, "sites": [["Ag", "4i", 0.0916, 0, 0.6866], ["Ag", "4i", 0.4549, 0, 0.6701], ["Zn", "2a", 0, 0, 0], ["Zn", "4i", 0.3152, 0, 0.5388], ["Zn", "4i", 0.3691, 0, 0.9706], ["Ga", "4i", 0.2307, 0, 0.8262]], "relaxed_in": "r²SCAN", "before_relaxation": {"source": "a calculated one from the Alexandria database", "space_group": "C2/m", "cell": {"a": 18.822, "b": 2.94, "c": 6.771, "beta": 93.75}, "sites": [["Ag", "4i", 0.0913, 0, 0.6906], ["Ag", "4i", 0.4555, 0, 0.6691], ["Zn", "2a", 0, 0, 0], ["Zn", "4i", 0.3166, 0, 0.5384], ["Zn", "4i", 0.3681, 0, 0.9638], ["Ga", "4i", 0.2303, 0, 0.8189]]}}, "notes_on_the_results": {"notes": ["No lower state came from starting with parallel spins."]}, "run_times": {"relaxation_and_ground_state": ["The learned potential PET-MAD, first guess at the structure, which DFT may not use (11 atoms): 12 s on 4 vCPUs (AMD EPYC).", "r²SCAN single point, 2 runs (11 atoms): 18 s (60 k-points, spin-polarised) and 22 s (225 k-points, light settings) on 4 vCPUs (Intel Xeon).", "r²SCAN single point, 3 runs (11 atoms): from 6 s to 22 s (both of those: 225 k-points, spin-polarised, light settings) on 16 vCPUs, summing to 39 s.", "r²SCAN relaxation, 2 runs (11 atoms): 19 s (270 k-points, 8 steps) and 31 s (560 k-points, 5 steps) on 16 vCPUs (Intel Xeon).", "r²SCAN single point with band energies (11 atoms, 270 k-points, bands at 366 k-points): 37 s on 16 vCPUs (Intel Xeon).", "Together these used 37 vCPU-minutes."]}}